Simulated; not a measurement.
{"title": "HF breaking the Si–S back bond of (*O)₂(*S)SiF, with H₂O as the proton's relay, on α-cristobalite SiO₂(101) with 4.9 single silanols per nm²", "sort": "cleavage of a back bond", "process": "chemical etching, by neutral molecules or atoms in a vacuum, with no ions, light or solvent", "equation": "(*O)₂(*S)SiF + HF(g) + H₂O(g) → (*O)₂SiF₂ + *SH + H₂O(g)", "notation": "A star marks an atom that is bound to the rest of the solid, a dot a dangling bond, and (g) one molecule or atom in the gas.", "surface": "α-cristobalite SiO₂(101) with 4.9 single silanols per nm². S took the place of one of the O atoms that bind the reacting atom to the solid. On the reacting Si atom, F took the place of OH.", "molecules": ["HF, hydrogen fluoride", "H₂O, water"], "series": [{"series": "A molecule breaks one of a surface atom's bonds (the etchant: HF; the surface: α-cristobalite SiO₂(101) with 4.9 single silanols per nm²; the site: 1; the bond: to *S (a back bond); the atom's end groups: F; the atom's bonds to the solid: 3; the atom's replaced neighbours: 1 S)", "what_changes": "the proton's relay", "here": "H₂O"}, {"series": "A molecule breaks one of a surface atom's bonds (the etchant: HF; the proton's relay: H₂O; the surface: α-cristobalite SiO₂(101) with 4.9 single silanols per nm²; the site: 1; the atom's end groups: F; the atom's bonds to the solid: 3; the atom's replaced neighbours: 1 S; the kind of bond: one to the solid)", "what_changes": "the bond", "here": "to *S (a back bond)"}, {"series": "A molecule breaks one of a surface atom's bonds (the etchant: HF; the proton's relay: H₂O; the surface: α-cristobalite SiO₂(101) with 4.9 single silanols per nm²; the site: 1; the atom's end groups: F; the atom's bonds to the solid: 3; the kind of bond: one to the solid)", "what_changes": "the atom's replaced neighbours, and where an atom has unlike bonds the one that breaks", "here": "1 S, bond to *S (a back bond)"}], "method": {"slab": "The slab was cut from the bulk crystal, with two sheets of tetrahedra. Its lowest layers are held at the bulk's places, and their cut bonds are capped with H. Its top was annealed with the learned potential PET-MAD-S 1.6, and r²SCAN+rVV10 then chose among several forms. For this record DFT relaxed all but the 40 held atoms of the slab's 111 (Si₃₂H₁₅SO₆₂F), in a periodic cell of 12.86 by 12.86 Å at 99° (1.63 nm²) that is 25 Å high. The cell's sides and the held atoms' places were set beforehand, with our DFT code, another plane-wave PAW code.", "dft": "Plane-wave PAW DFT in VASP 6.6.1, with a cutoff of 500 eV, the Γ point alone, Gaussian smearing of 0.01 eV and a dipole correction. Each gas is one molecule in a box, at the same cutoff. The PAW datasets are VASP's F_GW_new, H_GW, O_GW_new, S_h and Si, whose projectors are applied in real space on slabs. Structures were converged on r²SCAN+rVV10's own forces, to 0.03 eV/Å unless a doubt says otherwise, by our optimiser, in which a learned potential only chooses the next point. Each energy is then a single point from a fresh start, with its total moment held at a whole number. Where a closed shell on a slab had orbitals that polarise easily, or a narrow gap, a start with opposed moments was tried too, and a triplet if that won, if the gap was narrow or, in r²SCAN+rVV10, if one atom had filled and empty levels close together. A molecule with a small gap was tried at other total moments. Other methods began from r²SCAN+rVV10's moments, and on a slab kept an open shell's total. The lowest state is given, and that search can miss a lower one. The values in HSE06-D3(BJ), rev-vdW-DF2 and RPBE are such single points on r²SCAN+rVV10's structures, and not those methods' own minima or saddles. RPBE has no dispersion term, so can put a state that dispersion binds, as it does a large adsorbed molecule, far too high. Short launches in RPBE start each run, seed its spins, and print the charges of r²SCAN+rVV10's orbitals, which they then hold still. Their energies and forces, of which VASP can warn, aren't used. HSE06's exact exchange is on VASP's coarser grid (PRECFOCK = Fast), which by an estimate puts about 1% of such cases off by 0.02 to 0.05 eV, or over 10% of a small value.", "search": "Paths were searched with the potential PET-MAD (PET-MAD-S 1.6, learned from r²SCAN without spin), with D3(BJ) added. From 1 choice of reacting atoms it relaxed 179 poses with the bonds half made, tried to climb from 26 of them to saddles, and drove the bonds from 16 other starts, and found 32 paths, repeats included. 5 of the lowest paths were then tried in DFT. The record gives one that runs downhill from the gas if there is one, and otherwise the lowest, preferring those without side reactions. Each saddle has a negative curvature in DFT, and was followed down on both sides. A lower path, or another reaction altogether, may exist. Any barrier between the gas and the path's start wasn't searched for in DFT. Beside those counts, a second search from 40 new starts, with another learned potential, offered DFT two further paths. The path that is given came from it. The lowest product was also sought by a second search, from new starts. Adsorbed forms were then sought again, by 236 relaxations on PET-MAD, this time also keeping those in which a proton passes to a base. DFT relaxed none of the new forms.", "clusters": "A value “on a cluster” is the slab's in HSE06-D3(BJ), plus the named method's less HSE06-D3(BJ)'s on H8F2O3SSi2, which is cut from each structure around the reacting atoms, with H on its 5 cut bonds. A gas is its own cluster. Those runs are PySCF's, all-electron and scalar-relativistic (X2C), with density fitting and no counterpoise correction. The functionals are in x2c-TZVPPall with added diffuse functions, and the VV10 and rVV10 terms are evaluated on densities that were converged without them. CCSD(T) is on restricted Hartree–Fock orbitals in x2c-TZVPPall, with a frozen core, and without the empty natural orbitals that MP2 and HSE06 hardly fill. MP2 adds those orbitals and the step to x2c-QZVPPall with diffuse functions, without extrapolating. Whatever the cluster leaves out, such as most of a molecule's binding by dispersion, stays the hybrid's. As a test of the cut, the change from r²SCAN+rVV10 to HSE06-D3(BJ) in the barrier differs by 0.01 eV between cluster and slab, or 1% of that value. In six steps of deposition, ωB97M-V's values on a cluster lay a mean 0.07 eV (6%) from its values on the whole slab in our DFT code, mostly binding more, and 0.19 eV (25%) for one adsorption.", "zero_point_terms": "They are harmonic, from the vibrations of 11 atoms at and around the reacting bonds, with all the others held. DFT's are from central differences of 0.03 Å, which soften the turning of an X–H, so that a free H₂'s or HF's reads up to about 200i cm⁻¹. "}, "known_errors": ["Where 17 saddles from the same search were set against experiments, mostly for small molecules on silicon and metals, r²SCAN+rVV10's energy from the gas was off by 0.38 eV on average (70% of their mean size), and too low in 16. Against seven measured activation energies of eliminations from silanes, halodisilanes and germanes in the gas, r²SCAN+rVV10 with zero-point terms was off by 0.18 eV on average (8%), and missed our mark on the changes between like reactions (0.28 eV off, or about 100% of their mean size). On those molecules ωB97M-V (7%) and CCSD(T) (5%) met our marks. The highest step of one atom's removal didn't predict the measured activation energies of eight whole etches of Si and SiO₂, and missed our mark. Three of those, all by halogens or their atoms, had a stage for which no path to a stable product was found, and the other five were off by 0.8 eV on average (about 80%). These checks, and any counts of repeated searches, are from calculations in our DFT code, another code. The quickest 26 of 28 steps that were searched afresh in both codes had the same sort of outcome, though in one a search found only a part of the path. Their r²SCAN+rVV10 barriers and other energies differed by a mean 0.018 eV (under 2%), and by at most 0.05 eV but for two reaction energies (0.13 and 0.28 eV), whose searches probably found different products. The other 2 weren't compared.", "In a random 44 steps with a whole barrier, a harder search from another seed moved that by a mean 0.04 eV (3%), and lowered no highest saddle by over 0.05 eV, but in two it found only a barrier 0.3 or 0.5 eV (5 or 48%) higher. Of eight with a partial or stray path, it lowered one by 1.05 eV (75% of those barriers' mean). Of 11 with no barrier, it gave a saddle in one. ", "Energies are electronic ones, extrapolated to no smearing, with no zero-point, thermal or entropy terms and no spin–orbit coupling. They hold for this slab and coverage, and the slab's size wasn't varied for this case.", "A lower adsorbed form may still lie nearby. "], "reacting_bonds": {"mechanism_searched": "The reacting Si atom gains F, and the S atom from which it parts gains H. The proton goes by way of H₂O, which takes it and gives up one of its own.", "site_and_mechanism": "by a relay", "bonds_to_form": ["Si81–F112", "O114–H113", "S85–H115"], "bonds_to_break": ["F112–H113", "O114–H115", "Si81–S85"]}, "outcome": "One saddle was found on the path. The step's largest rise is from the adsorbed complex to the products apart.", "values": [{"quantity": "barrier", "definition": "The energy of the saddle less that of the adsorbed complex. The path itself starts 0.11 eV above the latter, and no barrier between those two was calculated.", "eV": {"r²SCAN+rVV10": 0.9, "CCSD(T) on a cluster": 1.27, "HSE06-D3(BJ)": 1.1, "rev-vdW-DF2": 0.99, "RPBE": 1.31, "ωB97M-V on a cluster": 1.15}, "agreement": "The slab's 3 methods with dispersion span 0.20 eV, or 22% of r²SCAN+rVV10's value.", "zero_point_term_to_add_eV": {"r²SCAN+rVV10": -0.1}}, {"quantity": "saddle's energy from the gas", "definition": "The energy of the saddle less that of the reactants apart. It's negative where the saddle lies below the gas's level.", "eV": {"r²SCAN+rVV10": -0.46, "CCSD(T) on a cluster": 0.05, "HSE06-D3(BJ)": -0.15, "rev-vdW-DF2": -0.26, "RPBE": 0.67, "ωB97M-V on a cluster": -0.1}, "agreement": "The slab's 3 methods with dispersion agree on the sign, and span 0.31 eV, or 67% of r²SCAN+rVV10's value. RPBE, without dispersion, has the opposite sign to r²SCAN+rVV10. CCSD(T) on a cluster has the opposite sign to r²SCAN+rVV10.", "zero_point_term_to_add_eV": {"r²SCAN+rVV10": 0.1}}, {"quantity": "reverse barrier", "definition": "The energy of the saddle less that of the path's end.", "eV": {"r²SCAN+rVV10": 0.17, "CCSD(T) on a cluster": 0.5, "HSE06-D3(BJ)": 0.24, "rev-vdW-DF2": 0.07, "RPBE": 0.11, "ωB97M-V on a cluster": 0.38}, "agreement": "The slab's 3 methods with dispersion span 0.17 eV, or 100% of r²SCAN+rVV10's value.", "zero_point_term_to_add_eV": {"r²SCAN+rVV10": -0.03}}, {"quantity": "largest rise", "definition": "Each method's own largest rise from one state to a later one, between the reactants and the products, among the states that it calculated. In r²SCAN+rVV10 it's from the adsorbed complex to the products apart.", "eV": {"r²SCAN+rVV10": 1.23, "CCSD(T) on a cluster": 1.27, "HSE06-D3(BJ)": 1.29, "rev-vdW-DF2": 1.35, "RPBE": 1.31, "ωB97M-V on a cluster": 1.17}, "agreement": "The slab's 3 methods with dispersion span 0.12 eV, or 10% of r²SCAN+rVV10's value.", "zero_point_term_to_add_eV": {"r²SCAN+rVV10": -0.14}}, {"quantity": "adsorption energy", "definition": "The energy of the adsorbed complex less that of the reactants apart. It's negative where the gas binds, before it reacts. Only places near the reacting sites were searched.", "eV": {"r²SCAN+rVV10": -1.36, "CCSD(T) on a cluster": -1.23, "HSE06-D3(BJ)": -1.25, "rev-vdW-DF2": -1.25, "RPBE": -0.64, "ωB97M-V on a cluster": -1.25}, "agreement": "The slab's 3 methods with dispersion agree on the sign, and span 0.11 eV, or 8% of r²SCAN+rVV10's value. RPBE, without dispersion, has the same sign as r²SCAN+rVV10.", "zero_point_term_to_add_eV": {"r²SCAN+rVV10": 0.19}}, {"quantity": "reaction energy", "definition": "The energy of the products apart less that of the reactants apart. It's negative where the step releases energy. The surface after was relaxed from this path's end, and may not be in its lowest form.", "eV": {"r²SCAN+rVV10": -0.14, "CCSD(T) on a cluster": -0.08, "HSE06-D3(BJ)": 0.03, "rev-vdW-DF2": 0.1, "RPBE": 0.62, "ωB97M-V on a cluster": -0.08}, "agreement": "The slab's 3 methods with dispersion disagree on the sign, and span 0.24 eV, or 171% of r²SCAN+rVV10's value. RPBE, without dispersion, has the opposite sign to r²SCAN+rVV10.", "zero_point_term_to_add_eV": {"r²SCAN+rVV10": 0.06}}, {"quantity": "reaction energy to the lowest product found", "definition": "The same equation's energy, to the lowest product of a separate search over sites and conformers, which a learned potential proposed and DFT relaxed. No path to that product was calculated. This case's series take this value. Its route or site: by a relay. In it Si81 is bonded to F112, F111, O57 and O78; S85 is bonded to H115 and Si61; F112 is bonded to Si81; H115 is bonded to S85.", "eV": {"r²SCAN+rVV10": -0.22, "HSE06-D3(BJ)": -0.05, "rev-vdW-DF2": 0.02, "RPBE": 0.56}, "agreement": "The slab's 3 methods with dispersion lie on both sides of zero, and span 0.24 eV, or 109% of r²SCAN+rVV10's value. RPBE, without dispersion, has the opposite sign to r²SCAN+rVV10."}, {"quantity": "reaction energy before anything leaves", "definition": "The energy of the path's end less that of the reactants apart.", "eV": {"r²SCAN+rVV10": -0.63, "CCSD(T) on a cluster": -0.45, "HSE06-D3(BJ)": -0.39, "rev-vdW-DF2": -0.33, "RPBE": 0.56, "ωB97M-V on a cluster": -0.48}, "agreement": "The slab's 3 methods with dispersion agree on the sign, and span 0.30 eV, or 48% of r²SCAN+rVV10's value. RPBE, without dispersion, has the opposite sign to r²SCAN+rVV10.", "zero_point_term_to_add_eV": {"r²SCAN+rVV10": 0.13}}, {"quantity": "desorption energy of what leaves", "definition": "The energy of the products apart less that of the path's end. It includes the surface's relaxation afterwards, and no barrier to it was searched for.", "eV": {"r²SCAN+rVV10": 0.49, "CCSD(T) on a cluster": 0.37, "HSE06-D3(BJ)": 0.42, "rev-vdW-DF2": 0.43, "RPBE": 0.06, "ωB97M-V on a cluster": 0.4}, "agreement": "The slab's 3 methods with dispersion agree on the sign, and span 0.07 eV, or 14% of r²SCAN+rVV10's value. RPBE, without dispersion, has the same sign as r²SCAN+rVV10.", "zero_point_term_to_add_eV": {"r²SCAN+rVV10": -0.08}}], "rate_constants": {"about": "log₁₀ of rates in s⁻¹ over one saddle at one site, by harmonic transition-state theory. Each takes its method's energies, and r²SCAN+rVV10's quantum vibrations of the atoms that the zero-point terms cover, with those under 50 cm⁻¹ raised to that. The spread is that of the methods with dispersion. It isn't the whole error, since tunnelling, other paths, anharmonic motion and the other atoms' entropy are left out. None is given where a barrier is too low for the theory, or from a molecule that the method binds by under 3kT. They haven't been checked against measurements, and aren't rates of growth or etching.", "tables": [{"of": "From the adsorbed complex over the saddle. The molecule can desorb instead, so this doesn't rank gases by how readily they react. The products lie above this saddle, so the whole step can be far slower.", "rates": [{"celsius": 25, "log10_per_second": {"r²SCAN+rVV10": -1.6, "CCSD(T) on a cluster": -7.8, "HSE06-D3(BJ)": -4.9, "rev-vdW-DF2": -3.1, "RPBE": -8.5, "ωB97M-V on a cluster": -5.8}, "spread_in_decades": 6.2}, {"celsius": 250, "log10_per_second": {"r²SCAN+rVV10": 4.2, "CCSD(T) on a cluster": 0.6, "HSE06-D3(BJ)": 2.3, "rev-vdW-DF2": 3.4, "RPBE": 0.3, "ωB97M-V on a cluster": 1.8}, "spread_in_decades": 3.6}, {"celsius": 600, "log10_per_second": {"r²SCAN+rVV10": 7.3, "CCSD(T) on a cluster": 5.2, "HSE06-D3(BJ)": 6.2, "rev-vdW-DF2": 6.8, "RPBE": 4.9, "ωB97M-V on a cluster": 5.9}, "spread_in_decades": 2.1}]}, {"of": "Backwards from the path's end over the saddle. The molecule can desorb instead, so this doesn't rank gases by how readily they react.", "rates": [{"celsius": 25, "log10_per_second": {"r²SCAN+rVV10": 9.5, "CCSD(T) on a cluster": 4.0, "HSE06-D3(BJ)": 8.4, "rev-vdW-DF2": 11.1, "RPBE": null, "ωB97M-V on a cluster": 6.0}, "spread_in_decades": 7.1}, {"celsius": 250, "log10_per_second": {"r²SCAN+rVV10": 10.3, "CCSD(T) on a cluster": 7.2, "HSE06-D3(BJ)": 9.7, "rev-vdW-DF2": 11.2, "RPBE": null, "ωB97M-V on a cluster": 8.3}, "spread_in_decades": 4.0}, {"celsius": 600, "log10_per_second": {"r²SCAN+rVV10": 10.8, "CCSD(T) on a cluster": 8.8, "HSE06-D3(BJ)": 10.4, "rev-vdW-DF2": 11.3, "RPBE": null, "ωB97M-V on a cluster": 9.6}, "spread_in_decades": 2.5}]}]}, "states": {"about": "All of these are r²SCAN+rVV10's, unless a key names another method. An atom's number is its place in the cell, and a bonded neighbour is any atom within about 1.3 times the sum of the covalent radii, which at a saddle can be a mere contact. Energies count from the surface before the step, with any arriving gas far away. An imaginary wavenumber is from DFT's curvature along a direction that the optimiser's model gave, so its size is roughly a lower limit. Stiff vibrations are the harmonic ones above 1300 cm⁻¹, of the atoms around the reacting bonds alone. A slab's gap and edges are those of the whole thin slab at its k-points, surface states and underside included, so they aren't the material's own. Where a molecule has no bound empty level, its LUMO is a state of its box. The dipole is the whole cell's, and is positive where its positive end is on top. Bader's charges are from VASP's smooth valence density, in basins that critic2 found, and in tests lay up to 0.23 e from those of our DFT code (about 6% of Si's, and 10% of H's). ", "in_order": [{"state": "the surface before the step", "is": "a minimum", "lengths_Å": {"Si81–S85": 2.09}, "bonded_neighbours_Å": {"Si81": "F111 1.59, O78 1.61, O57 1.61, S85 2.09", "S85": "Si81 2.09, Si61 2.13"}, "bader_charges_e": {"Si81": 3.13, "S85": -1.35}, "gap_eV": {"r²SCAN+rVV10": 5.68, "HSE06-D3(BJ)": 6.44}, "band_edges_from_the_vacuum_eV": {"r²SCAN+rVV10": {"highest_filled": -7.27, "lowest_empty": -1.59}, "HSE06-D3(BJ)": {"highest_filled": -7.88, "lowest_empty": -1.44}}, "dipole_e_Å": -0.14, "angles_deg": {"Si81–S85–Si61": 108}}, {"state": "the first arriving gas", "is": "a molecule of HF", "lengths_Å": {"F112–H113": 0.92}, "stiff_vibrations_per_cm": [4055], "bonded_neighbours_Å": {"F112": "H113 0.92", "H113": "F112 0.92"}, "bader_charges_e": {"F112": -0.77, "H113": 0.77}, "homo_lumo_gap_eV": {"r²SCAN+rVV10": 9.72, "HSE06-D3(BJ)": 10.73}}, {"state": "the second arriving gas", "is": "a molecule of H₂O", "lengths_Å": {"O114–H115": 0.96}, "stiff_vibrations_per_cm": [1629, 3778, 3882], "bonded_neighbours_Å": {"O114": "H115 0.96, H116 0.96", "H115": "O114 0.96"}, "bader_charges_e": {"O114": -1.25, "H115": 0.62}, "homo_lumo_gap_eV": {"r²SCAN+rVV10": 7.19, "HSE06-D3(BJ)": 7.95}}, {"state": "the adsorbed complex", "is": "a minimum off the path, the lowest that was found with the gas whole, which may lie at another site", "energy_eV": -1.36, "lengths_Å": {"O114–H113": 3.07, "F112–H113": 0.96, "O114–H115": 0.96, "O114–H101": 1.54, "H113–O97": 1.6}, "stiff_vibrations_per_cm": [1635, 3180, 3536, 3803], "bonded_neighbours_Å": {"O97": "H101 1.01, Si73 1.62", "H101": "O97 1.01", "F112": "H113 0.96", "H113": "F112 0.96", "O114": "H115 0.96, H116 0.98", "H115": "O114 0.96"}, "bader_charges_e": {"O97": -1.52, "H101": 0.71, "F112": -0.8, "H113": 0.76, "O114": -1.31, "H115": 0.66, "sum over the atoms from the gas": 0.01}, "gap_eV": {"r²SCAN+rVV10": 5.74, "HSE06-D3(BJ)": 6.52}, "dipole_e_Å": -0.32}, {"state": "the path's start", "is": "a minimum", "energy_eV": -1.26, "lengths_Å": {"Si81–F112": 3.39, "O114–H113": 1.49, "S85–H115": 3.47, "F112–H113": 0.99, "O114–H115": 0.97, "Si81–S85": 2.09}}, {"state": "the saddle", "is": "a saddle", "energy_eV": -0.46, "lengths_Å": {"Si81–F112": 1.66, "O114–H113": 0.97, "S85–H115": 1.57, "F112–H113": 2.1, "O114–H115": 1.31, "Si81–S85": 2.37}, "angles_deg": {"H113–F112–Si81": 111, "S85–Si81–F112": 77, "F112–H113–O114": 125, "H115–O114–H113": 101, "O114–H115–S85": 164, "Si81–S85–H115": 88}, "imaginary_wavenumber_per_cm": 288, "stiff_vibrations_per_cm": [1417, 1633, 3497, 3687], "bonded_neighbours_Å": {"Si81": "F111 1.63, F112 1.66, O78 1.63, O57 1.66, S85 2.37", "S85": "H115 1.57, Si61 2.12, Si81 2.37", "F112": "Si81 1.66", "H113": "O114 0.97", "O114": "H113 0.97, H116 0.98", "H115": "S85 1.57"}, "bader_charges_e": {"Si81": 3.2, "S85": -1.12, "F112": -0.85, "H113": 0.68, "O114": -1.22, "H115": 0.43}, "gap_eV": {"r²SCAN+rVV10": 6.0, "HSE06-D3(BJ)": 6.78}, "dipole_e_Å": 0.02}, {"state": "the path's end", "is": "a minimum", "energy_eV": -0.63, "lengths_Å": {"Si81–F112": 1.58, "O114–H113": 0.96, "S85–H115": 1.37, "F112–H113": 2.5, "O114–H115": 1.88, "Si81–S85": 3.28}, "stiff_vibrations_per_cm": [1638, 2329, 3681, 3817], "bonded_neighbours_Å": {"Si81": "F112 1.58, F111 1.58, O57 1.59, O78 1.61", "S85": "H115 1.37, Si61 2.09", "F112": "Si81 1.58", "H113": "O114 0.96", "O114": "H113 0.96, H116 0.97", "H115": "S85 1.37"}, "bader_charges_e": {"Si81": 3.26, "S85": -0.78, "F112": -0.84, "H113": 0.63, "O114": -1.26, "H115": 0.12}, "gap_eV": {"r²SCAN+rVV10": 5.44, "HSE06-D3(BJ)": 6.19}, "dipole_e_Å": -0.04}, {"state": "the surface after the step", "is": "a minimum", "lengths_Å": {"Si81–F112": 1.57, "S85–H115": 1.34, "Si81–S85": 3.3}, "stiff_vibrations_per_cm": [2661], "bonded_neighbours_Å": {"Si81": "F112 1.57, F111 1.58, O57 1.60, O78 1.61", "S85": "H115 1.34, Si61 2.10", "F112": "Si81 1.57", "H115": "S85 1.34"}, "bader_charges_e": {"Si81": 3.26, "S85": -0.62, "F112": -0.84, "H115": -0.03}, "gap_eV": {"r²SCAN+rVV10": 5.67, "HSE06-D3(BJ)": 6.42}, "band_edges_from_the_vacuum_eV": {"r²SCAN+rVV10": {"highest_filled": -7.21, "lowest_empty": -1.54}, "HSE06-D3(BJ)": {"highest_filled": -7.83, "lowest_empty": -1.41}}, "dipole_e_Å": -0.02}, {"state": "the leaving gas", "is": "a molecule of H₂O", "lengths_Å": {"O114–H113": 0.96}, "stiff_vibrations_per_cm": [1632, 3774, 3877], "bonded_neighbours_Å": {"H113": "O114 0.96", "O114": "H116 0.96, H113 0.96"}, "bader_charges_e": {"H113": 0.62, "O114": -1.24}, "homo_lumo_gap_eV": {"r²SCAN+rVV10": 7.2, "HSE06-D3(BJ)": 7.96}}]}, "structures": {"about": "Positions in Å of the reacting groups and the atoms that hold them, with the vacuum along +z. The minima and saddles are r²SCAN+rVV10's. The slab is periodic in its plane, so two bonded atoms may be printed a cell apart.", "the path's start": "O57 5.28 11.18 11.62; Si61 7.52 14.11 11.81; O78 3.68 13.12 12.38; Si81 4.92 12.20 12.82; S85 6.50 13.38 13.52; F111 4.44 11.33 14.07; F112 3.31 13.89 15.28; H113 3.83 14.72 15.30; O114 4.37 16.11 15.25; H115 5.27 16.29 14.94; H116 3.79 16.50 14.58", "the saddle": "O57 5.47 11.31 11.74; Si61 7.51 14.12 11.76; O78 3.67 13.05 12.45; Si81 4.70 11.95 13.06; S85 6.59 13.32 13.49; F111 3.87 10.58 13.36; F112 4.56 12.30 14.68; H113 4.11 14.33 14.96; O114 4.65 15.07 14.63; H115 5.60 14.42 14.00; H116 4.07 15.55 13.99", "the path's end": "O57 5.34 11.02 11.86; Si61 7.79 14.15 11.66; O78 3.67 12.88 12.50; Si81 4.49 11.62 13.07; S85 7.36 13.17 13.45; F111 3.52 10.50 13.61; F112 5.14 12.01 14.45; H113 4.52 14.33 15.15; O114 5.01 15.01 14.69; H115 6.42 14.06 13.89; H116 4.36 15.43 14.11"}, "run_times": ["relaxations with the learned potential PET-MAD and D3(BJ) (111 atoms): 44 s on 8 vCPUs (Intel Xeon).", "search for the step's paths with the learned potential PET-MAD and D3(BJ) (116 atoms): 6,477 s on 16 vCPUs (AMD EPYC).", "starts for a second search with the learned potential PET-MAD and D3(BJ) (116 atoms): 382 s on 8 vCPUs (AMD EPYC).", "searches for saddles and their ends with a learned potential, and not DFT (116 atoms): 126 s on one shared H100.", "single points on a second search's paths with the learned potential PET-MAD and D3(BJ) (116 atoms): 185 s on 4 vCPUs (AMD EPYC).", "search for the lowest product with the learned potential PET-MAD and D3(BJ), 2 runs (113 to 116 atoms): 546 to 553 s each on 16 vCPUs (AMD EPYC).", "first guesses at the step's saddles with the learned potential PET-MAD and D3(BJ) (113 atoms): 213 s on 16 vCPUs (Intel Xeon).", "relaxations with a learned potential, and not DFT (113 atoms): 52 s on one shared H100.", "checks of the proposed structures with the learned potential PET-MAD and D3(BJ) (113 atoms): 28 s on 8 vCPUs (AMD EPYC).", "search for adsorbed complexes with the learned potential PET-MAD and D3(BJ), 2 runs (116 atoms): 831 to 927 s each on 16 vCPUs (AMD EPYC, Intel Xeon).", "single points of a molecule or a capped cluster in HSE06-D3(BJ), ωB97M-V, r²SCAN+rVV10, in a triple-zeta basis, in PySCF, 8 runs (2 to 16 atoms): 9 to 103 s each on 8 vCPUs (AMD EPYC).", "CCSD(T) of a molecule or a capped cluster in a triple-zeta basis, with MP2 in a quadruple-zeta one, in PySCF, 4 runs (2 to 11 atoms): 6 to 89 s each on 8 vCPUs (AMD EPYC).", "CCSD(T) of a molecule or a capped cluster in a triple-zeta basis, with MP2 in a quadruple-zeta one, in PySCF, 4 runs (13 to 16 atoms): 178 to 575 s each on 16 vCPUs (AMD EPYC, Intel Xeon)."]}